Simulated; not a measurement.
{"formula": "C16H17NO3S2", "space_group": "P-1", "property": "effective masses", "method": {"name": "r²SCAN+rVV10 without spin–orbit coupling or phonons, as the bare bands' conductivity masses, averaged over each edge's carriers at 300 K", "program": "The DFT code and BoltzTraP2 26.3.1"}, "notes": ["A carrier's mass is the harmonic mean over directions.", "The distance to the next band is the least at one k-point, among the states within 0.1 eV of the edge.", "A density-of-states mass gives the effective density of states at 300 K, and can lie under the conductivity mass where a band isn't parabolic.", "Values are capped at 50 mₑ. A heavier mass is only rough, and the interpolation's noise can make it far too light.", "The remaining notes are on the crystal's structure and ground state.", "In a crystal of molecules, the gap in r²SCAN+rVV10 was typically 35 to 45% narrower than by G₀W₀ in our tests."], "caution": "Some of these results are doubtful; see the notes after them.", "values": {"electron_mass_mₑ": 2.8, "electron_masses_by_direction_mₑ": {"at 2° from a": 1.1, "at 13° from the normal to the ac plane": 5.5, "at 2° from the normal to the ab plane": "over 50"}, "electron_density_of_states_mass_mₑ": 3.4, "effective_density_of_conduction_states_at_300_K_per_cm3": 1.6e+20, "conduction_bottom_at": "Γ", "distance_to_the_next_conduction_band_eV": 0.02, "hole_mass_mₑ": "over 50", "hole_masses_by_direction_mₑ": {"at 3° from [110]": "over 50", "at 7° from [1−10]": "over 50", "normal to the ab plane": "over 50"}, "hole_density_of_states_mass_mₑ": 21, "effective_density_of_valence_states_at_300_K_per_cm3": 2.4e+21, "valence_top_at": "Γ", "distance_to_the_next_valence_band_eV": 0.01}, "structure": {"cell": {"a": 6.629, "b": 7.862, "c": 15.033, "alpha": 74.96, "beta": 88.9, "gamma": 78.01}, "sites": [["C", "2i", 0.0208, 0.3017, 0.399], ["C", "2i", 0.035, 0.9581, 0.6462], ["C", "2i", 0.0535, 0.329, 0.8432], ["C", "2i", 0.0656, 0.2728, 0.948], ["C", "2i", 0.0829, 0.173, 0.3494], ["C", "2i", 0.1529, 0.6979, 0.5478], ["C", "2i", 0.2073, 0.9586, 0.5926], ["C", "2i", 0.2179, 0.4425, 0.8183], ["C", "2i", 0.2666, 0.1814, 0.2974], ["C", "2i", 0.2611, 0.2261, 0.6238], ["C", "2i", 0.2664, 0.8278, 0.5437], ["C", "2i", 0.2977, 0.4517, 0.3436], ["C", "2i", 0.342, 0.0468, 0.2438], ["C", "2i", 0.368, 0.316, 0.2956], ["C", "2i", 0.3724, 0.1932, 0.0542], ["C", "2i", 0.392, 0.3436, 0.8894], ["H", "2i", -0.0135, 0.0605, 0.6827], ["H", "2i", 0.0362, 0.6293, 0.0221], ["H", "2i", 0.0263, 0.1417, 0.9763], ["H", "2i", 0.0928, 0.2083, 0.8178], ["H", "2i", 0.1014, 0.5989, 0.1828], ["H", "2i", 0.1069, 0.3008, 0.5978], ["H", "2i", 0.1588, 0.578, 0.8267], ["H", "2i", 0.1954, 0.5989, 0.5087], ["H", "2i", 0.2602, 0.1757, 0.6988], ["H", "2i", 0.2706, 0.4548, 0.7482], ["H", "2i", 0.3298, 0.9103, 0.2806], ["H", "2i", 0.3729, 0.3119, 0.6068], ["H", "2i", 0.4005, 0.8342, 0.5016], ["H", "2i", 0.4842, 0.431, 0.907], ["H", "2i", 0.5056, 0.3268, 0.2564], ["H", "2i", 0.5013, 0.0488, 0.2237], ["H", "2i", 0.4961, 0.2343, 0.8683], ["O", "2i", 0.1281, 0.4332, 0.397], ["O", "2i", 0.3276, 0.0819, 0.5821], ["O", "2i", 0.3714, 0.582, 0.3421], ["N", "2i", 0.2825, 0.2659, 0.9709], ["S", "2i", 0.1941, 0.1062, 0.136], ["S", "2i", 0.3794, 0.8183, 0.9217]], "relaxed_in": "r²SCAN+rVV10", "starting_structure": "a measured one from the Crystallography Open Database"}, "ground_state": {"method": "r²SCAN+rVV10", "program": "dft", "energy_above_hull_meV_per_atom": 191, "magnetic_order": "none"}, "notes_on_the_results": {"notes": ["Electrons, whose edge lies at Γ: 1.15 mₑ at 2° from a, 5.53 at 13° from the normal to the ac plane and 59 at 2° from the normal to the ab plane, with a harmonic mean of 2.80. Their density-of-states mass, with all bands and valleys, is 3.44 mₑ. At the edge's own wavevector, the next band lies 0.06 eV higher. Among the states within 0.1 eV of the edge, that vertical distance falls to about 0.02 eV.", "Holes, whose edge lies at Γ: 61 mₑ at 3° from [110], 73 at 7° from [1−10] and 820 normal to the ab plane, with a harmonic mean of 96. Their density-of-states mass, with all bands and valleys, is 20.8 mₑ. At the edge's own wavevector, the next band lies 0.03 eV lower. Among the states within 0.1 eV of the edge, that vertical distance falls to about 0.01 eV.", "The remaining notes are on the crystal's structure and ground state.", "Its volume ends 6% smaller than in the measured structure from which it began. The calculation leaves out thermal and zero-point expansion."], "on_the_method": {"known_error": "We have no test on crystals of molecules or on bands as narrow as its holes', whose masses depend strongly on the functional, and whose real carriers often hop as small polarons."}}, "run_times": {"this_property": ["r²SCAN+rVV10 single point with band energies, 4 runs (78 atoms, 18 k-points): from 24 s (bands at 50 k-points) to 95 s (bands at 320 k-points) on 16 vCPUs (AMD EPYC), summing to 4.5 min.", "BoltzTraP2, band interpolation and Boltzmann transport (78 atoms, 8 bands, 307 irreducible k-points): 3 s on 4 vCPUs (Intel Xeon).", "Together these used 73 vCPU-minutes."]}}